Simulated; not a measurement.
{"material": "P-62m Pd₂Si(10-10) on C2/m Nb₂Se(001)", "family": "joints between two conductors", "design": {"substrate": "Nb2Se", "film": "Pd2Si", "fit": 1}, "method": "One abrupt interface between two stoichiometric slabs in vacuum, at 0 K, with the film strained to the substrate. Indices are on the axes of each space group's standard setting. Each crystal was relaxed beforehand in r²SCAN+rVV10 in VASP. The learned potential PET-MAD ranked its faces and endings, and with D3 chose the arrangement, and but for magnetic metals and some other magnets set the film's thinning and inner displacements and each slab's far face, which DFT holds as they are. r²SCAN+rVV10 in our DFT code (PAW, 480 eV, dipole correction) relaxed up to 6 Å on each side of the interface, and the same atoms of each slab alone, for up to three pairs of endings. The values are those of the pair with the highest work of separation less the cost of its two cuts, which is the potential's less what the bare slabs gain in DFT.", "check_against_measurements": {"summary": "The works were compared with published values for 30 pairs. The 6 pairs of solid elements, whose values rest on estimated surface energies, were 0.27 J/m² off (root mean square), but the 24 of a metal on a carbide, nitride or boride, mostly measured as liquid drops and then raised by 28% (the median by which the solid metals' calculated surface energies exceed their liquids' measured surface tensions), were 1.3 J/m² too high on average, and their differences hardly beat predicting none (1.15 against 1.26 J/m²). The work functions of 41 faces, nearly all of elements, were 0.31 eV off, and 0.11 eV too low on average. Works between other compounds, and the distance, are unchecked. About a fifth of the library was added after this comparison: most of its magnets, ordered alloys and semimetals, every crystal of over 24 atoms, and those with Pr, Nd or a noble gas.", "properties": {"work of separation": {"bar": "missed, with an error in a change of 1.18 J/m², against a bar of 0.45 and 1.44 for predicting no change", "least_change_taken_as_resolved": "1.45 J/m²"}, "contact potential": {"bar": "missed, with an error in a change of 0.41 eV, against a bar of 0.30 and 0.82 for predicting no change", "least_change_taken_as_resolved": "0.45 eV"}}}, "warnings": ["Nothing tests how far the two crystals would react in time, or whether this interface could be grown. Other faces, endings or oxygen contents can give very different values."], "substrate": {"formula": "Nb2Se", "space_group": "C2/m", "lattice_lengths_A": [13.995, 3.426, 9.312], "face": "(001)", "cells_in_the_ending": 1, "outer_planes_before_relaxing": "NbSe, Se at 0.6 Å, Nb₂ at 2.3 Å, Nb at 2.6 Å", "on_the_relaxed_bare_face": "each element's outermost atom lies at a depth of 0.0 Å for Se and 0.2 Å for Nb", "bare_work_function_eV": 3.64}, "film": {"formula": "Pd2Si", "space_group": "P-62m", "lattice_lengths_A": [6.466, 6.466, 3.492], "face": "(10-10)", "cells_in_the_ending": 1, "outer_planes_before_relaxing": "Pd, Si at 0.3 Å, Pd at 0.7 Å, Pd₂Si at 2.2 Å", "on_the_relaxed_bare_face": "each element's outermost atom lies at a depth of 0.0 Å for Pd and 0.3 Å for Si", "note": "The lattice lengths are the unstrained crystal's, and the bare levels the strained film's.", "bare_work_function_eV": 4.74}, "fit": "4 cells of Pd₂Si(10-10) on 4 of Nb₂Se(001), with [0001] along [1-10], in 95.9 Å² and 204 atoms; the film is strained by +4.4% and +1.7% in the plane and −3.8% along its normal", "values": {"work_of_separation_J_per_m2": 1.64, "shortest_distance_across_A": 2.57, "contact_potential_eV": 1.11}, "standard_errors": {}, "definitions": {"work_of_separation_J_per_m2": "The energy to part the interface into two relaxed slabs, with the film still strained.", "shortest_distance_across_A": "The shortest distance between an atom of the substrate and one of the film.", "contact_potential_eV": "The film's work function less the substrate's, on the bare faces that join."}, "search": ["the learned potential PET-MAD, with D3's dispersion, relaxed 48 placings of 3 pairs of endings, and has a work of separation of 1.98 J/m² for this one", "Nb₂Se ends, before relaxing and in one cell of its face, in NbSe, Se at 0.6 Å, Nb₂ at 2.3 Å, Nb at 2.6 Å", "Pd₂Si ends, before relaxing and in one cell of its face, in Pd, Si at 0.3 Å, Pd at 0.7 Å, Pd₂Si at 2.2 Å"], "other_endings": ["in the same DFT with Pd₂Si ending in Pd, Si at 0.4 Å, Pd at 0.7 Å, Pd at 1.9 Å, which ranks 0.10 J/m² behind: contact potential +1.04 eV and work of separation 1.67 J/m², with a bare work function of 4.68 eV for Pd₂Si and Pd–Se nearest across (its joined cell's furthest atom, of Pd, moved 1.08 Å)", "in the same DFT with Pd₂Si ending in Pd₂Si, Pd at 1.5 Å, Si at 1.9 Å, Pd at 2.2 Å, which ranks 0.25 J/m² behind: contact potential +1.14 eV and work of separation 1.54 J/m², with a bare work function of 4.77 eV for Pd₂Si and Si–Nb nearest across (its joined cell's furthest atom, of Pd, moved 0.38 Å)"], "bonding": "shortest distance across 2.57 Å (Si–Nb, the film's atom first); contacts within 1.17 times their covalent radii and 0.7 Å of both atoms' shortest: Si–Nb 3.1 per nm² at 2.57–2.83 Å, Pd–Se 5.2 per nm² at 2.58–2.84 Å, Pd–Nb 8.3 per nm² at 2.77–3.36 Å", "structure": {"cell_A": [[1.713, 6.998, 0.0], [-13.705, 0.0, 0.0], [0.0, 0.0, 46.08]], "symbols": "Nb Se Se Nb Nb Nb Nb Nb Nb Se Se Nb Nb Se Se Nb Nb Nb Nb Nb Nb Se Se Nb Nb Se Se Nb Nb Nb Nb Nb Nb Se Se Nb Nb Se Se Nb Nb Nb Nb Nb Nb Se Se Nb Nb Se Se Nb Nb Nb Nb Nb Nb Se Se Nb Nb Se Se Nb Nb Nb Nb Nb Nb Se Se Nb Nb Se Se Nb Nb Nb Nb Nb Nb Se Se Nb Nb Se Se Nb Nb Nb Nb Nb Nb Se Se Nb Pd Si Pd Pd Pd Si Pd Si Pd Pd Si Pd Pd Pd Si Pd Si Pd Pd Si Pd Pd Pd Si Pd Si Pd Pd Si Pd Pd Pd Si Pd Si Pd Pd Si Pd Pd Pd Si Pd Si Pd Pd Si Pd Pd Pd Si Pd Si Pd Pd Si Pd Pd Pd Si Pd Si Pd Pd Si Pd Pd Pd Si Pd Si Pd Pd Si Pd Pd Pd Si Pd Si Pd Pd Si Pd Pd Pd Si Pd Si Pd Pd Si Pd Pd Pd Si Pd Si Pd Pd Si Pd Pd Pd Si Pd Si Pd", "substrate_atoms": 96, "positions_from_the_learned_potential_A": [[-8.57, 3.22, 6.86], [-10.28, 1.23, 6.64], [-10.28, 5.24, 7.03], [-8.57, 0.49, 8.68], [-10.28, 2.92, 8.9], [-8.57, 5.22, 9.09], [-10.28, 0.61, 11.01], [-8.57, 2.84, 11.2], [-10.28, 5.24, 11.41], [-8.57, 0.57, 13.0], [-8.57, 4.57, 13.4], [-10.28, 2.57, 13.56], [-8.57, 3.61, 15.85], [-10.28, 1.61, 16.01], [-10.28, 5.61, 16.42], [-8.57, 0.94, 18.0], [-10.28, 3.34, 18.21], [-8.56, 5.58, 18.4], [-10.27, 1.01, 20.34], [-8.55, 3.25, 20.52], [-10.28, 5.66, 20.73], [-8.56, 1.08, 22.31], [-8.59, 4.97, 22.66], [-10.42, 2.91, 23.1], [-5.14, 3.22, 6.86], [-6.86, 1.23, 6.64], [-6.86, 5.24, 7.03], [-5.14, 0.49, 8.68], [-6.86, 2.92, 8.9], [-5.14, 5.22, 9.09], [-6.85, 0.61, 11.01], [-5.14, 2.84, 11.2], [-6.85, 5.24, 11.41], [-5.14, 0.57, 13.0], [-5.14, 4.57, 13.4], [-6.85, 2.57, 13.56], [-5.14, 3.61, 15.85], [-6.85, 1.61, 16.01], [-6.85, 5.61, 16.42], [-5.14, 0.94, 18.0], [-6.85, 3.34, 18.21], [-5.14, 5.59, 18.4], [-6.84, 1.02, 20.35], [-5.13, 3.26, 20.52], [-6.83, 5.69, 20.71], [-5.14, 0.99, 22.38], [-5.1, 5.08, 22.75], [-6.75, 3.06, 22.75], [-1.72, 3.22, 6.86], [-3.43, 1.23, 6.64], [-3.43, 5.24, 7.03], [-1.72, 0.49, 8.68], [-3.43, 2.92, 8.9], [-1.72, 5.22, 9.09], [-3.43, 0.61, 11.01], [-1.71, 2.84, 11.2], [-3.43, 5.24, 11.41], [-1.71, 0.57, 13.0], [-1.71, 4.57, 13.4], [-3.43, 2.57, 13.56], [-1.71, 3.61, 15.85], [-3.43, 1.61, 16.01], [-3.43, 5.61, 16.42], [-1.71, 0.94, 18.0], [-3.43, 3.34, 18.21], [-1.72, 5.58, 18.4], [-3.44, 1.01, 20.34], [-1.7, 3.23, 20.49], [-3.42, 5.68, 20.7], [-1.72, 0.96, 22.28], [-1.7, 4.96, 22.62], [-3.49, 2.98, 22.83], [-12.0, 3.22, 6.86], [-0.0, 1.23, 6.64], [-0.0, 5.24, 7.03], [-11.99, 0.49, 8.68], [-0.0, 2.92, 8.9], [-12.0, 5.22, 9.09], [-0.0, 0.61, 11.01], [-11.99, 2.84, 11.2], [-0.0, 5.24, 11.41], [-11.99, 0.57, 13.0], [-11.99, 4.57, 13.4], [-0.0, 2.57, 13.56], [-11.99, 3.61, 15.85], [-0.0, 1.61, 16.01], [-0.0, 5.61, 16.42], [-11.99, 0.94, 18.0], [0.0, 3.34, 18.21], [-11.99, 5.58, 18.4], [-0.0, 1.0, 20.31], [-11.98, 3.22, 20.52], [0.01, 5.64, 20.7], [-12.01, 0.94, 22.3], [-12.01, 5.0, 22.68], [0.07, 2.95, 22.74], [-1.18, 3.99, 39.44], [-3.13, 2.63, 39.19], [-5.48, 3.28, 39.0], [-3.37, 4.58, 37.54], [-1.5, 2.19, 37.4], [-5.87, 5.25, 37.63], [-5.42, 3.26, 36.14], [-3.11, 2.69, 35.75], [-0.52, 3.79, 35.31], [-3.81, 4.69, 34.33], [0.14, 1.77, 33.95], [-2.19, 2.38, 33.6], [-0.06, 3.66, 32.18], [-4.73, 3.06, 32.18], [-2.62, 4.35, 32.18], [-2.19, 2.38, 30.75], [-6.28, 3.52, 30.41], [-3.82, 4.69, 30.02], [-0.49, 3.8, 29.05], [-3.13, 2.72, 28.63], [-5.43, 3.32, 28.19], [-3.33, 4.64, 26.85], [-1.52, 2.12, 27.03], [-5.89, 5.29, 26.73], [-5.53, 3.29, 25.31], [-3.22, 2.67, 25.37], [-1.19, 3.93, 24.98], [-8.46, 2.24, 39.44], [-10.41, 0.88, 39.19], [-12.76, 1.53, 39.0], [-10.65, 2.84, 37.54], [-8.78, 0.44, 37.4], [0.55, 3.5, 37.63], [-12.71, 1.51, 36.14], [-10.39, 0.94, 35.75], [-7.8, 2.04, 35.31], [-11.09, 2.94, 34.33], [-7.14, 0.02, 33.95], [-9.47, 0.63, 33.6], [-7.35, 1.91, 32.18], [-12.01, 1.31, 32.18], [-9.9, 2.6, 32.18], [-9.47, 0.63, 30.75], [0.14, 1.77, 30.41], [-11.1, 2.94, 30.02], [-7.78, 2.02, 29.06], [-10.43, 0.87, 28.62], [-12.72, 1.42, 28.16], [-10.6, 2.79, 26.98], [-8.82, 0.44, 26.96], [0.52, 3.5, 26.85], [-12.74, 1.78, 25.23], [-10.35, 1.01, 25.13], [-8.13, 2.09, 24.87], [-2.04, 0.49, 39.44], [-2.27, 6.13, 39.19], [-4.62, 6.78, 39.0], [-4.23, 1.09, 37.54], [-0.64, 5.69, 37.4], [-6.73, 1.75, 37.63], [-4.57, 6.76, 36.14], [-2.26, 6.19, 35.75], [-1.38, 0.29, 35.31], [-4.67, 1.19, 34.33], [1.0, 5.27, 33.95], [-1.33, 5.87, 33.6], [-0.92, 0.16, 32.18], [-3.88, 6.55, 32.18], [-3.47, 0.85, 32.18], [-1.33, 5.88, 30.75], [-7.14, 0.02, 30.41], [-4.67, 1.19, 30.02], [-1.36, 0.27, 29.11], [-2.22, 6.18, 28.61], [-4.58, 6.73, 28.21], [-4.24, 1.09, 26.93], [-0.57, 5.81, 26.89], [-6.68, 1.71, 26.81], [-4.59, 6.8, 25.28], [-2.23, 6.27, 25.22], [-1.96, 0.68, 24.78], [-7.61, 5.74, 39.44], [-9.55, 4.38, 39.19], [-11.9, 5.03, 39.0], [-9.79, 6.33, 37.54], [-7.92, 3.94, 37.4], [-0.3, 0.0, 37.63], [-11.85, 5.01, 36.14], [-9.54, 4.44, 35.75], [-6.94, 5.54, 35.31], [-10.24, 6.44, 34.33], [-6.28, 3.52, 33.95], [-8.61, 4.12, 33.6], [-6.49, 5.4, 32.18], [-11.16, 4.8, 32.18], [-9.04, 6.1, 32.18], [-8.61, 4.13, 30.75], [1.0, 5.27, 30.41], [-10.24, 6.44, 30.02], [-6.99, 5.55, 29.04], [-9.53, 4.48, 28.6], [-11.82, 5.09, 28.14], [-9.82, 6.33, 26.55], [-7.94, 3.91, 26.97], [1.51, 6.99, 26.5], [-11.96, 4.77, 25.25], [-9.53, 4.21, 25.22], [-7.51, 5.7, 24.88]], "relaxed_positions_A": [[-8.57, 3.22, 6.86], [-10.28, 1.23, 6.64], [-10.28, 5.24, 7.03], [-8.57, 0.49, 8.68], [-10.28, 2.92, 8.9], [-8.57, 5.22, 9.09], [-10.28, 0.61, 11.01], [-8.57, 2.84, 11.2], [-10.28, 5.24, 11.41], [-8.57, 0.57, 13.0], [-8.57, 4.57, 13.4], [-10.28, 2.57, 13.56], [-8.57, 3.61, 15.85], [-10.28, 1.61, 16.01], [-10.28, 5.61, 16.42], [-8.57, 0.94, 18.0], [-10.28, 3.34, 18.21], [-8.56, 5.57, 18.4], [-10.25, 1.02, 20.33], [-8.56, 3.25, 20.49], [-10.28, 5.64, 20.71], [-8.56, 1.1, 22.31], [-8.58, 4.9, 22.64], [-10.48, 2.9, 23.09], [-5.14, 3.22, 6.86], [-6.86, 1.23, 6.64], [-6.86, 5.24, 7.03], [-5.14, 0.49, 8.68], [-6.86, 2.92, 8.9], [-5.14, 5.22, 9.09], [-6.85, 0.61, 11.01], [-5.14, 2.84, 11.2], [-6.85, 5.24, 11.41], [-5.14, 0.57, 13.0], [-5.14, 4.57, 13.4], [-6.85, 2.57, 13.56], [-5.14, 3.61, 15.85], [-6.85, 1.61, 16.01], [-6.85, 5.61, 16.42], [-5.14, 0.94, 18.0], [-6.85, 3.34, 18.21], [-5.14, 5.59, 18.4], [-6.83, 1.04, 20.34], [-5.13, 3.27, 20.48], [-6.81, 5.69, 20.69], [-5.14, 0.93, 22.38], [-5.11, 5.08, 22.77], [-6.66, 3.02, 22.81], [-1.72, 3.22, 6.86], [-3.43, 1.23, 6.64], [-3.43, 5.24, 7.03], [-1.72, 0.49, 8.68], [-3.43, 2.92, 8.9], [-1.72, 5.22, 9.09], [-3.43, 0.61, 11.01], [-1.71, 2.84, 11.2], [-3.43, 5.24, 11.41], [-1.71, 0.57, 13.0], [-1.71, 4.57, 13.4], [-3.43, 2.57, 13.56], [-1.71, 3.61, 15.85], [-3.43, 1.61, 16.01], [-3.43, 5.61, 16.42], [-1.71, 0.94, 18.0], [-3.43, 3.34, 18.21], [-1.71, 5.57, 18.39], [-3.43, 1.02, 20.36], [-1.7, 3.23, 20.46], [-3.41, 5.67, 20.69], [-1.7, 1.0, 22.31], [-1.68, 4.88, 22.62], [-3.59, 2.97, 22.83], [-12.0, 3.22, 6.86], [-0.0, 1.23, 6.64], [-0.0, 5.24, 7.03], [-11.99, 0.49, 8.68], [-0.0, 2.92, 8.9], [-12.0, 5.22, 9.09], [0.0, 0.61, 11.01], [-11.99, 2.84, 11.2], [0.0, 5.24, 11.41], [-11.99, 0.57, 13.0], [-11.99, 4.57, 13.4], [0.0, 2.57, 13.56], [-11.99, 3.61, 15.85], [0.0, 1.61, 16.01], [0.0, 5.61, 16.42], [-11.99, 0.94, 18.0], [0.0, 3.34, 18.21], [-11.99, 5.57, 18.39], [-0.01, 1.02, 20.29], [-11.98, 3.24, 20.5], [-0.0, 5.67, 20.69], [-12.01, 0.91, 22.26], [-12.01, 5.02, 22.69], [0.18, 2.95, 22.81], [-1.19, 3.99, 39.51], [-3.14, 2.63, 39.26], [-5.48, 3.28, 39.07], [-3.37, 4.59, 37.61], [-1.5, 2.19, 37.47], [-5.87, 5.25, 37.7], [-5.43, 3.26, 36.21], [-3.12, 2.69, 35.82], [-0.53, 3.79, 35.39], [-3.82, 4.69, 34.41], [0.14, 1.77, 34.02], [-2.19, 2.38, 33.67], [-0.07, 3.66, 32.25], [-4.74, 3.06, 32.25], [-2.62, 4.35, 32.25], [-2.19, 2.38, 30.83], [-6.28, 3.52, 30.48], [-3.82, 4.69, 30.09], [-0.45, 3.79, 29.13], [-3.15, 2.71, 28.71], [-5.43, 3.32, 28.25], [-3.35, 4.62, 26.91], [-1.55, 2.17, 27.06], [-5.92, 5.28, 26.77], [-5.56, 3.27, 25.38], [-3.26, 2.66, 25.36], [-1.25, 3.96, 24.99], [-8.47, 2.24, 39.51], [-10.42, 0.88, 39.26], [-12.76, 1.53, 39.07], [-10.66, 2.84, 37.61], [-8.78, 0.44, 37.47], [0.55, 3.5, 37.7], [-12.71, 1.51, 36.21], [-10.4, 0.94, 35.82], [-7.81, 2.04, 35.39], [-11.1, 2.94, 34.41], [-7.14, 0.02, 34.02], [-9.47, 0.63, 33.67], [-7.35, 1.91, 32.25], [-12.02, 1.31, 32.25], [-9.9, 2.6, 32.25], [-9.48, 0.63, 30.83], [0.14, 1.77, 30.48], [-11.1, 2.94, 30.09], [-7.73, 2.02, 29.14], [-10.44, 0.87, 28.69], [-12.73, 1.45, 28.22], [-10.62, 2.8, 27.05], [-8.85, 0.44, 27.02], [0.49, 3.52, 26.89], [-12.74, 1.78, 25.31], [-10.39, 1.02, 25.2], [-8.2, 2.12, 24.94], [-2.04, 0.49, 39.51], [-2.28, 6.13, 39.26], [-4.62, 6.78, 39.07], [-4.23, 1.09, 37.61], [-0.65, 5.69, 37.47], [-6.73, 1.75, 37.7], [-4.57, 6.76, 36.21], [-2.26, 6.19, 35.82], [-1.38, 0.29, 35.39], [-4.67, 1.19, 34.41], [1.0, 5.27, 34.02], [-1.34, 5.88, 33.67], [-0.93, 0.16, 32.25], [-3.88, 6.56, 32.25], [-3.48, 0.85, 32.25], [-1.34, 5.88, 30.83], [-7.14, 0.02, 30.48], [-4.68, 1.19, 30.09], [-1.32, 0.27, 29.17], [-2.25, 6.16, 28.68], [-4.58, 6.73, 28.26], [-4.23, 1.1, 27.01], [-0.62, 5.78, 26.98], [-6.72, 1.73, 26.87], [-4.63, 6.83, 25.36], [-2.28, 6.27, 25.33], [-2.0, 0.63, 24.85], [-7.61, 5.74, 39.51], [-9.56, 4.38, 39.26], [-11.9, 5.03, 39.07], [-9.8, 6.34, 37.61], [-7.93, 3.94, 37.47], [-0.31, 0.0, 37.7], [-11.85, 5.01, 36.21], [-9.54, 4.44, 35.82], [-6.95, 5.54, 35.39], [-10.24, 6.44, 34.41], [-6.28, 3.52, 34.02], [-8.62, 4.13, 33.67], [-6.49, 5.41, 32.25], [-11.16, 4.81, 32.25], [-9.05, 6.1, 32.25], [-8.62, 4.13, 30.83], [1.0, 5.27, 30.48], [-10.24, 6.44, 30.09], [-6.94, 5.54, 29.13], [-9.56, 4.45, 28.69], [-11.83, 5.09, 28.2], [-9.84, 6.34, 26.59], [-7.98, 3.94, 27.04], [1.47, 7.0, 26.6], [-11.96, 4.76, 25.28], [-9.56, 4.21, 25.24], [-7.57, 5.69, 24.93]], "largest_force_eV_per_A": 0.036}, "run_times": ["structure search with the learned potential PET-MAD and D3 (204 atoms): 396 s on 16 vCPUs (AMD EPYC).", "r²SCAN+rVV10 relaxation of a slab in our DFT code, 7 runs (96 to 204 atoms): 119 to 1,330 s each on 16 vCPUs (Intel Xeon).", "r²SCAN+rVV10 single point of a slab in our DFT code, 3 runs (204 atoms): 384 to 1,218 s each on 60 vCPUs (AMD EPYC, Intel Xeon).", "r²SCAN+rVV10 single point of a slab in our DFT code, 4 runs (96 to 108 atoms): 241 to 400 s each on 16 vCPUs (Intel Xeon)."]}